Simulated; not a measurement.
{"formula": "SrLa5N6", "space_group": "C2/m", "property": "optical response and colour of a metal", "method": {"name": "r²SCAN", "program": "dft", "known_error": "In our tests on 21 metals, its reflectance near 633 nm missed the measured one by 4 percentage points in the median, but by 19 to 28 in copper, TiN and AuAl₂, and in an earlier test by 38 in VN."}, "notes": ["The spectrum is that of independent particles, without local fields or spin–orbit coupling. The free electrons' damping isn't calculated, but taken as 0.1 eV. The transitions between bands are smeared by 0.1 eV, and their lifetimes, which would smooth peaks and dips, are left out.", "A reflectance is a flat surface's at normal incidence, and the colour is that of its mirror reflection in daylight. They and ε are means over polarisations. The film is free-standing and has that mean ε, and the sunlight is AM1.5G. The sphere is far smaller than the wavelength, and a value for a range is a mean over photon energy.", "r²SCAN misplaces the f levels of La, so the transitions from or to them are unreliable.", "The lowest plasmon is taken as the first energy at which ε₁ rises through zero with an ε₂ under 2, or under 5 if that zero is sharp. The strongest peak of energy loss can lie far higher."], "structure": {"cell": {"a": 6.501, "b": 11.184, "c": 6.496, "beta": 110.04}, "sites": [["Sr", "2a", 0, 0, 0], ["La", "2d", 0, 0.5, 0.5], ["La", "4g", 0, 0.333, 0], ["La", "4h", 0, 0.1671, 0.5], ["N", "4i", 0.2646, 0, 0.743], ["N", "8j", 0.2393, 0.3249, 0.7437]], "relaxed_in": "r²SCAN", "starting_structure": "a calculated one from the Alexandria database"}, "values": {"unscreened_plasma_energy_of_free_electrons_eV": 2.27, "least_unscreened_plasma_energy_over_polarisations_eV": 1.99, "polarisation_of_plasmon_and_onset": "in the direction in which the crystal conducts best", "lowest_plasmon_eV": 1.02, "interband_onset_eV": null, "width_of_clear_window_above_plasmon_eV": 0.02, "reflectance_percent": {"450 nm": 21, "550 nm": 21, "633 nm": 21, "650 nm": 21}, "permittivity_at_633_nm": {"ε1": 5.1, "ε2": 3.7}, "interband_ε2": {"0.5 eV": 5.8, "0.75 eV": 1.8, "1 eV": 0.72, "1.25 eV": 1.8, "1.5 eV": 3.5, "2 eV": 3.7, "3 eV": 3.4, "5 eV": 5.6}, "colour_CIELAB": {"L*": 53, "a*": 0, "b*": 1, "C*": 1}, "sunlight_absorbed_by_an_opaque_piece_percent": 74, "daylight_through_a_10_nm_film_percent": 67, "width_of_hyperbolic_range_eV": 0.05, "absorption_of_a_small_sphere_in_water_um2_per_um3": {"400 to 700 nm": 11, "700 to 1350 nm": 7.3}, "mean_interband_ε2_from_800_to_2500_nm": 2.2}, "ground_state": {"method": "r²SCAN", "program": "dft", "energy_above_hull_meV_per_atom": 50, "magnetic_order": "none"}, "notes_on_the_results": {"notes": ["The free electrons' plasma energy is 2.27 eV (2.5 at 46° from c, 2.3 along b and 2.0 at 26° from a). The plasmon is given for light polarised in the direction in which the crystal conducts best. With the transitions between bands, the lowest plasmon lies at 1.02 eV, where that polarisation's ε₁ rises through zero and ε₂, with the free electrons' part, is 1.6.", "Up to 8 eV, the mean ε₂ of the transitions between bands has local peaks of 3.8 at 1.7 eV and 6.5 at 5.7 eV. For light polarised in the direction in which the crystal conducts best, the ε₂ of the transitions between bands is already over 1 at 0.3 eV, the lowest energy that is looked at, so no onset is given. It stays under 1 from the plasmon up to 1.04 eV, which is a clear window of 0.02 eV, less than the transitions are smeared by.", "Between 0.5 and 5 eV, a small sphere of it in water absorbs with its most prominent peak at 0.90 eV, where its cross-section for each volume is 33 μm² per μm³ and ε is −3.3 + 1.9i for the polarisation that absorbs most. The sphere's plasmon needs ε₁ near −3.5 and a small ε₂.", "From 0.91 eV to 0.96 eV the crystal is hyperbolic: ε₁ is negative for one polarisation and positive for another, and in both larger in size than ε₂. The loss matters least at 0.92 eV, where ε is −2.7 + 1.8i along b and 1.4 + 0.92i at 33° from a. Its lower end is set by the positive ε₁, and just beyond it ε is 0.99 + 1.0i at 33° from a. Its upper end is set by the negative ε₁, and just beyond it ε is −1.3 + 1.5i along b.", "The remaining notes are on the crystal's structure and ground state.", "The ground state's Fermi level lies about 0.3 eV below a gap of about 0.7 eV, with 1 hole between them for every 12 atoms."]}, "run_times": {"this_property": ["r²SCAN single point with independent-particle optics (12 atoms, 256 k-points, 128-point k-mesh for the optics, 178 bands, k·p interpolation between the k-points): 47 s on 16 vCPUs (AMD EPYC)."]}}